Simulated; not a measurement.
{"formula": "YbIrIn5", "space_group": "P4/mmm", "property": "electron–phonon coupling and superconductivity", "method": {"name": "Harmonic phonons and their coupling to the electrons by linear response in r²SCAN, without spin–orbit coupling, and then the isotropic Eliashberg equations, with an assumed μ* of 0.13, the conventional value (arXiv:cond-mat/9604124), which we take at the phonons' root mean square energy", "program": "dft", "known_error": "In our tests on 39 superconductors it gave 0.3 to 5.5 times the measured transition temperature, and typically 1.3 times, on 20 its λ was typically 1.5 times the value inferred from experiment, and a few metals that hardly superconduct, or don't, got transitions of up to 12 K, but no crystal in those tests has f electrons among its bands."}, "notes": ["The mesh of phonons stands for a supercell 12 Å wide. The electrons' smearing of 0.4 eV, with which the phonons were calculated, can hide a weak charge-density wave. For the sums over the Fermi surface, the phonons and their coupling were interpolated onto a much denser mesh.", "A transition temperature of zero means that none was found down to 0.1 K.", "The remaining notes are on the crystal's structure and ground state.", "r²SCAN binds trivalent Yb too weakly, by about 0.6 eV for each Yb atom beyond its usual error, and divalent YbCl₂ by 0.4, in our tests against measurement. It also puts Yb's filled 4f levels too high, which narrows the gap of a compound of divalent Yb or closes it."], "values": {"electron_phonon_coupling_lambda": 0.25, "lambda_by_the_element_that_moves": {"Yb": 0.04, "Ir": 0.05, "In": 0.16}, "three_lowest_branches_share_of_lambda_percent": 36, "most_strongly_coupled_share_of_the_zone_that_gives_half_of_lambda_percent": 43, "superconducting_temperature_K": 0.0, "superconducting_temperature_at_other_mu_star_K": {"0.10": 0, "0.16": 0}, "superconducting_temperature_anisotropic_K": 0.0, "sommerfeld_coefficient_with_phonon_enhancement_mJ_per_K2_per_mol_of_formula_units": 7.9, "states_of_both_spins_at_fermi_level_per_eV_per_atom": 0.38, "plasma_energy_eV": 4.3, "root_mean_square_fermi_speed_1e6_m_per_s": 0.65, "coupling_weighted_logarithmic_mean_phonon_energy_meV": 9.3, "coupling_weighted_root_mean_square_phonon_energy_meV": 11, "lambda_times_mean_square_phonon_energy_meV2": 32, "phonon_energy_below_which_half_of_lambda_lies_meV": 10, "highest_phonon_energy_meV": 22}, "structure": {"cell": {"a": 4.635, "c": 7.448}, "sites": [["Yb", "1a", 0, 0, 0], ["Ir", "1b", 0, 0, 0.5], ["In", "1c", 0.5, 0.5, 0], ["In", "4i", 0, 0.5, 0.2996]], "relaxed_in": "r²SCAN", "starting_structure": "a measured one from the Crystallography Open Database"}, "ground_state": {"method": "r²SCAN", "program": "dft", "energy_above_hull_meV_per_atom": 0, "magnetic_order": "none"}, "notes_on_the_results": {"notes": ["With an eighth of the points on the mesh for the Fermi surface, λ comes out 11% higher. That is usually mostly the coarser mesh's own error, and no error bar. The full mesh's density of states is within 3% of the converged one. The phonons' own mesh wasn't refined. At q = (0, 0, 0.5), q = (0.5, 0, 0.5) and q = (0.5, 0.5, 0.5) in the reciprocal axes of the cell that is given, where a distortion would double the primitive cell, the phonons are merely interpolated, so an instability there could be missed.", "r²SCAN treats the f electrons of Yb as ordinary band electrons, which is wrong where they are nearly localised. Their repulsion, which is left out, makes them heavier, and can break pairs or bind them without phonons, so the real heat capacity and transition may be quite different. Spin–orbit coupling is left out, which may matter with Yb and Ir.", "The remaining notes are on the crystal's structure and ground state.", "Spin–orbit coupling takes the ground state's density of states at the Fermi level from 0.37 to 0.49 per eV per atom."]}, "run_times": {"this_property": ["r²SCAN single point, 2 runs (7 atoms): 7 s (75 k-points) and 18 s (576 k-points) on 4 vCPUs (Intel Xeon).", "r²SCAN relaxation (7 atoms, 256 k-points, 4 steps): 26 s on 4 vCPUs (Intel Xeon).", "r²SCAN DFPT electron–phonon coupling with its ground state, Boltzmann resistivity and Eliashberg equations (7 atoms, 216 k-points, 8-point q-mesh, 4,096-point fine k- and q-mesh): 43 min on 60 vCPUs (Intel Xeon).", "Together these used 43 vCPU-hours."]}}